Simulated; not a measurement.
{"film": "amorphous InGaZnO₄ of low density (5.24 g/cm³)", "defect": "an oxygen vacancy", "method": "Plane-wave PAW DFT in VASP 6.6.1, with the potentials In_d, Ga_d_GW, Zn, O and H, at 450 eV, in a periodic amorphous cell of about 72 metal atoms, made self-consistent at the one k-point (¼, ¼, ¼). Each run begins with a rough one in PBEsol, which in a charged cell gives a BRMIX warning, as it starts from neutral atoms. Every run is a single point at a structure that r²SCAN relaxed in our DFT code, in a cell that a learned potential had quenched. A defect's structure is a minimum from a search about one site. It needn't be the lowest there, nor its charge the stable one. The cell has one defect for about 100 O, and a uniform background cancels any charge. Its O are matched to the perfect film's by the least movement, which also names any vacant site, and a distance from the defect is from the nearest of that site and its H. r²SCAN and LAK are meta-GGAs, and HSE06 is a screened hybrid. A quadrupole coupling, as NMR sees it, is C_Q = eQV_zz/h, where V_zz is the largest principal value in size of the electric field gradient at the nucleus, with the atoms at rest and no spin. η is that tensor's asymmetry, from 0 to 1, and near 1 the sign of C_Q means little. Q is 2.85783 for ²H, −25.58 for ¹⁷O, 772 for ¹¹⁵In, 107 for ⁷¹Ga and 122 for ⁶⁷Zn, in mb (Pyykkö, Mol. Phys. 116, 1328, 2018), the last good to 8%. The cores are frozen, so their polarisation is left out. The atoms described are any H, any hydroxyl's O, the nearest metal to any H on metal and, where electrons are trapped, the nearby metal or pair of metals whose spheres gain most s electrons in r²SCAN. Beside an H, those must also match the metals that hold the electrons in our DFT code. If that leaves no O or no metal, the most changed one is added, which is that within 4 Å whose 1s level the defect moves most, up or down. In, Ga and Zn count as bonded to O within 2.65, 2.35 and 2.5 Å, and to H within 2.45, 2.2 and 2.25, and H to O within 1.3.", "film's_making": "The film is modelled by 8 cubic, periodic and stoichiometric cells of 168 atoms, with no surface and no hydrogen of their own. A learned potential cooled each from a melt, at 10 K/ps from 1,900 to 700 K, in a swollen box that it then released, which left it less dense, with wider voids. r²SCAN relaxed the cells to zero pressure, though a cube keeps a shear stress of about 1 GPa, and aged them: it put a vacancy (neutral, and +2) or a proton at each O, or a hydride beside each metal atom, relaxed, undid that and relaxed again, and kept any form that was over 0.04 eV lower with no O–O or metal–metal bond. A wider search can still find lower ones. A sputtered or ALD film isn't made so, and its structure may differ.", "known_errors": "Against PySCF's r²SCAN with all electrons in 11 small molecules, the gradients at In, Ga and Zn were on average 10 to 12% too small with the usual potentials, and 2 to 4% with semicore ones, which free the next s and p shells. With either they were about 4% too small at O, and 3% too large at H. In four cells of amorphous InGaZnO₄, semicore potentials raised In's by 10%, Ga's by 9% and Zn's by 4%. No value here is corrected for that. In five defects' cells with the usual potentials, a cutoff of 600 eV or four k-points moved an element's in r²SCAN by under 1% on average. No larger cell was tried, and no second code has repeated a film.", "lab_check": "Against seven measured couplings of Zn, Ga and O in crystalline oxides and hydroxides, r²SCAN's median miss was 20%, which misses our bar of 15%, LAK's 20% and HSE06's 18%. r²SCAN's were 20 to 26% too small at three Ga, 43% at the one Zn, and up to 17% too large at three O. With semicore potentials, which we tried afterwards, its median miss was 18%. We found none at In or H, or in a film.", "series": "Quadrupole couplings: oxygen vacancies in amorphous InGaZnO₄ of low density (5.24 g/cm³)", "cell": {"name": "cell 3, site 144", "atoms_with_no_defect": "In24 Ga24 Zn24 O96", "side_Å": 13.47, "film's_density_g/cm³": 5.24}, "charge": "0", "metals_about_the_vacant_site_in_the_perfect_film": "In2Zn2", "atoms_within_4_Å_of_the_defect_or_described_below,_by_their_numbers_in_this_cell,_xyz_in_Å": "the vacant site: 0.00 0.00 0.00; In 19: 1.50 -0.75 -0.51; In 20: 0.35 -0.53 2.10; Zn 59: 0.80 2.32 0.06; Zn 54: -1.80 0.95 -1.56; O 162: 2.41 1.22 -0.24; O 131: -0.81 2.43 -0.94; O 96: 0.19 1.72 2.13; O 119: -2.83 0.83 0.21; O 147: 1.81 -2.05 2.03; O 114: -1.30 -1.33 3.00; O 103: 2.70 -1.25 -2.08; O 128: -2.99 -2.12 0.32; O 85: -2.50 0.13 -3.06; O 164: 1.95 0.19 3.47", "about_this_form": ["A wider search in r²SCAN has since found a lower form at this site and charge.", "Zn 59 gains under 0.2 e of Bader charge in our DFT code's r²SCAN, or a tenth of the two trapped electrons, so it isn't counted as sharing them."], "nuclei": [{"nucleus": "¹⁷O of atom 147", "is": "the most changed O within 4 Å", "neighbours_(and_how_many_O_each_metal_has)": "Ga at 1.88 Å (4 O), Ga at 1.92 Å (5 O), In at 2.11 Å (4 O)", "from_the_defect_Å": 3.41, "in_the_perfect_film": "Ga at 2.02 Å (5 O), Ga at 2.08 Å (4 O), In at 2.14 Å (4 O), In at 2.24 Å (5 O)", "moved_from_there_Å": 0.56, "in_the_perfect_film_in_r²SCAN": {"C_Q_MHz": -3.12, "η": 0.52}, "C_Q_MHz": {"r²SCAN": 3.36, "LAK": 3.05, "HSE06": 3.64}, "η": {"r²SCAN": 0.78, "LAK": 0.73, "HSE06": 0.76}}, {"nucleus": "¹¹⁵In of atom 19", "is": "a metal with a share of the trapped electrons", "neighbours": "O at 2.04 and 2.19 Å; nearest metal In at 2.86 Å", "from_the_defect_Å": 1.75, "in_the_perfect_film": "O at 1.99, 2.11, 2.12 and 2.14 Å; nearest metal In at 3.11 Å", "moved_from_there_Å": 0.46, "s_electrons_gained_in_r²SCAN": 0.23, "in_the_perfect_film_in_r²SCAN": {"C_Q_MHz": -297, "η": 0.89}, "C_Q_MHz": {"r²SCAN": -515, "LAK": -511, "HSE06": -551}, "η": {"r²SCAN": 0.98, "LAK": 0.96, "HSE06": 0.95}}, {"nucleus": "⁶⁷Zn of atom 59", "is": "a metal that gains s electrons but holds little of the trapped ones", "neighbours": "O at 1.90, 1.93, 1.97 and 2.24 Å; nearest metal Ga at 3.19 Å", "from_the_defect_Å": 2.46, "in_the_perfect_film": "O at 1.96, 2.10, 2.13, 2.17 and 2.22 Å; nearest metal Ga at 2.86 Å", "moved_from_there_Å": 0.26, "s_electrons_gained_in_r²SCAN": 0.05, "in_the_perfect_film_in_r²SCAN": {"C_Q_MHz": 23.7, "η": 0.56}, "C_Q_MHz": {"r²SCAN": 31.3, "LAK": 32.0, "HSE06": 32.2}, "η": {"r²SCAN": 0.39, "LAK": 0.39, "HSE06": 0.42}}], "other_atoms_within_4_Å": {"columns": "the atom (and its neighbours), its distance from the defect in Å, C_Q in MHz in the perfect film in r²SCAN, the same here in r²SCAN, LAK and HSE06, and η here in r²SCAN", "rows": ["In 20 (4 O, was 5 O) 2.19 -194 -152 -149 -162 0.89", "Zn 54 (3 O) 2.57 46.3 46.1 46.6 47.0 0.85", "O 162 (In3Zn) 2.71 1.14 -1.73 -1.64 -1.75 0.15", "O 131 (InZn2, was InGa2Zn) 2.73 1.03 4.48 4.16 4.65 0.24", "O 96 (In2GaZn) 2.74 2.89 3.31 3.14 3.45 0.28", "O 119 (Ga2Zn) 2.96 3.85 3.93 3.62 4.11 0.89", "O 114 (InZn3) 3.53 4.03 3.21 2.95 3.34 0.90", "O 103 (InGaZn) 3.63 5.81 5.06 4.63 5.27 0.40", "O 128 (GaZn2) 3.68 4.42 5.12 4.77 5.27 0.20", "O 85 (GaZn2) 3.95 5.04 4.50 4.17 4.64 0.63", "O 164 (InGa2Zn) 3.98 2.23 -2.36 -2.21 -2.48 0.86"]}, "run_times": ["r²SCAN ground state, with core levels and field gradients, in VASP, 2 runs (167 to 168 atoms): 841 to 925 s each on 16 vCPUs (AMD EPYC, Intel Xeon).", "LAK ground state, with core levels and field gradients, in VASP (167 atoms): 875 s on 16 vCPUs (AMD EPYC).", "HSE06 ground state, with core levels and field gradients, in VASP (167 atoms): 2,959 s on 16 vCPUs (Intel Xeon)."]}